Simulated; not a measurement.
{"step": "Al(CH3)2Cl* → Al(CH3)Cl* + CH3*", "covered_by": "N(CH3)2*, 5 in the cell, or 3.6 a nm²", "face": "Al₃Ta(110)", "about": "Part of a network of reactions for the thermal atomic layer deposition of Al3Ta on itself. The slab was cut from the crystal at rev-vdW-DF2's lattice (a = 3.846, c = 8.550 Å), and is 8.1 Å thick, with its lowest 57% of atoms held and Al outermost. In rev-vdW-DF2 it had the lowest surface energy of 23 endings of 9 low-index faces that aren't polar, each in its smallest cell, at chemical potentials midway between those of the film's equilibria with its two neighbouring solids. In rev-vdW-DF2's tests of this slab with Cl, CO and an adatom, a finer k-mesh than the energies' moved an energy of adsorption by up to 0.01 eV (0.7%), a wider cell (where the site was the same) by 0.01 eV (0.6%), and more held layers by 0.04 eV (2.3%), where the percentages are of those energies' mean size.", "method": "Plane-wave PAW DFT in our DFT code. rev-vdW-DF2 made the structures and vibrations, from starts that learned potentials proposed, and r²SCAN+rVV10, optB88-vdW and RPBE are single points on those structures. optB88-vdW is close kin to rev-vdW-DF2, so their agreement shows little. RPBE has no dispersion, so it binds large fragments too weakly, to the slab and to each other. A star marks what is adsorbed. Energies are electronic, with no zero-point energy unless they say so. PET-MAD ran with D3 dispersion. The slab is Al66Ta18, with its lowest 48 atoms held, in a cell of 1.40 nm² by 25 Å, with a dipole correction. Its k-mesh is 2×2 shifted for structures and 3×3 for energies, which are extrapolated from a Gaussian smearing of 0.2 eV. Each energy had a search for lower electronic states. rev-vdW-DF2's also tested for a magnet, and the other methods have spin only where it found one. In a bond or a structure the slab's atoms are marked (s) and the layer's (l), and z is from the slab's highest atom under the layer alone. Atoms count as bonded within 1.22 times the sum of their covalent radii plus 0.1 Å, and hollows of different stacking aren't told apart. Wavenumbers are with the slab held still, so by the reduced mass the stretch of a bond to one of its atoms is too low, by up to about half where that atom is much the lighter. The layer is held still too, so the stretch of a heavy atom's bond to one of its light atoms can be several times too low. The layer's copies are spectators, and whatever the equation names is added to them. Every structure has that same count, which stay whole on the slab but are arranged anew, and its energy is taken against the layer alone, as its own search arranged it, which needn't be the lowest way. What is added can squeeze the spectators into the rest of a small cell, which can cost more than on a wide face at this coverage. Only a metal atom that is added, bare or in a complex, may bond to spectators, and not if one of its ligands is their like. Any other bond to one counts as another species, and so as another step. Whether such a layer would form, or last at a process's temperature, isn't tested here. Each reactant and product is at its lowest found, in a cell of its own with the whole layer. But Al(CH3)2Cl* was sought by landing the free molecule, so a lower form may lie behind a barrier. A path may pass through such a form, and the values still count from the given one.", "the_layer_alone_in_rev-vdW-DF2": {"copies_by_their_bonds": {"N to 2 Al": 5}}, "search": "The learned potential PET-MAD began 18 scans and 40 guesses with the bonds half made, tried tops in 96 further arrangements of the spectators, and refined the lowest. A further search put DFT's top on the clean face among the spectators. DFT tried only the lowest few paths, and a lower one may exist. Moves between sites, of the spectators too, are taken to be faster than the step.", "known_errors": ["Against 15 barriers of small molecules on Ru, Rh, Ir and NiAl, derived from measurements (three are those of functionals that match molecular beams, one of them RPBE), the mean absolute error was 0.41 eV (46% of the mean size) in rev-vdW-DF2, 0.50 (55%) in r²SCAN+rVV10, 0.35 (39%) in optB88-vdW and 0.16 (18%) in RPBE. On average rev-vdW-DF2 put the 7 from the gas 0.56 eV (77%) too low, the 5 splittings on the surface 0.29 eV (31%) too low and the 3 recombinations 0.28 eV (22%) too high. In rev-vdW-DF2, 29 differences between them of over 0.2 eV (0.87 on average) were 58% off, and 86% had the right sign. So rev-vdW-DF2 missed our pass mark (0.2 eV and 25%, with differences under 50% off and 85% right in sign). RPBE met it. Trends between faces are barely tested. No measured case had a halogen, a precursor or a large ligand, or was on Mo or a silicide.", "In all 26 whole reactions that were checked against tabulated enthalpies (of metal halides, carbonyls and RuO₄), all four methods put the way from the gaseous precursor to the film too far uphill, by a mean 1.6 to 1.9 eV a molecule (47% to 57% of the mean size). Their spread doesn't show this error, and how it's shared among the steps is unknown.", "That check is of clean faces. Among spectators only two values were checked, water's binding among O on Ru and CO's barrier to burning among O on Rh (with 0.44 of a layer, against the measured 0.5), and the mean absolute error was 0.18 eV (20% of the mean size) in rev-vdW-DF2, 0.33 (37%) in r²SCAN+rVV10, 0.18 (21%) in optB88-vdW and 0.27 (30%) in RPBE. These are too few for a pass.", "A lower arrangement may exist. A fragment that is no step's reactant has seldom had such a start.", "Of 161 random states and tops on covered faces, a search twice as long from another seed found one lower by over 0.1 eV for 29 (18%), by 1.12 eV at most, and only a higher one for 25. It found one for 1 of the 2 that had none.", "In 14 random cases with no spin in the narrower cells, VASP's r²SCAN+rVV10 gave the saddles' heights over their two ends within 0.008 eV of this program's on average (1.0% of their mean size), and 0.04 eV at worst."], "outcome": "The top is a saddle that was converged on DFT's forces, with a negative curvature along its mode. DFT relaxations from its two sides gave the structures before and after it. Those could stop at 0.05 eV/Å, so either may be a shelf and no true minimum.", "top_above_the_reactants_eV": {"covered": {"rev-vdW-DF2": 0.61, "r²SCAN+rVV10": 0.7, "optB88-vdW": 0.54, "RPBE": 0.51, "range": "0.19 eV, 32% of their mean size (0.16 eV without RPBE)"}, "clean": {"rev-vdW-DF2": 0.43, "r²SCAN+rVV10": 0.47, "optB88-vdW": 0.45, "RPBE": 0.39}}, "top_above_the_free_molecule_eV": {"covered": {"rev-vdW-DF2": -0.08, "r²SCAN+rVV10": -0.26, "optB88-vdW": -0.17, "RPBE": 1.61, "range": "1.87 eV, 353% of their mean size (0.18 eV without RPBE)", "signs": "differ, but only by RPBE's"}, "clean": {"rev-vdW-DF2": -1.08, "r²SCAN+rVV10": -1.23, "optB88-vdW": -1.03, "RPBE": -0.23}}, "rise_of_the_top_from_the_clean_face_eV": {"rev-vdW-DF2": 1.0, "r²SCAN+rVV10": 0.97, "optB88-vdW": 0.86, "RPBE": 1.84, "range": "0.98 eV, 84% of their mean size (0.14 eV without RPBE)", "signs": "agree"}, "entrance": "PET-MAD pressed the molecule through the layer onto the slab and lifted it off in several ways, and DFT relaxed only the highest point of the lowest one or two, with the height of its centre held and springs that keep its bonds from stretching far, which can raise it. A point whose layer then moved by over 0.8 Å is passed over, so the easiest way in may be lower. It lay 3.1 Å from the slab, and at -0.49 eV against the free molecule in rev-vdW-DF2. So no clear barrier over the gas was seen, but the potential may hide one further in. The layer moved by up to 0.5 Å in that relaxation, so a point further in may lie higher.", "rates": {"about": "By transition-state theory, at kT/h over the highest in free energy of the top and the two sides, with no tunnelling, diffusion or count of equivalent paths. Where two fragments meet, a constant is per site, and is to be multiplied by both coverages. The adsorbate's atoms vibrate harmonically on a rigid slab, with imaginary modes and those under 50 cm⁻¹ raised to that, which understates the entropy of what is loosely bound. They leave out the layer's own vibrations and the entropy of its arrangements. The products apart have no energy here, so no rise to them is counted.", "°C": [200, 300, 400], "forward": {"rev-vdW-DF2_zero_point_change_to_the_top_eV": -0.04, "rev-vdW-DF2_prefactor_over_the_top_at_300_°C_per_s": "1.6e+13", "log10_rate_constant_per_s": {"rev-vdW-DF2": [7.1, 8.2, 9.0], "r²SCAN+rVV10": [6.2, 7.4, 8.3], "optB88-vdW": [7.9, 8.8, 9.5], "RPBE": [8.2, 9.1, 9.8], "range": [2.0, 1.7, 1.5], "range_without_RPBE": [1.7, 1.4, 1.2]}}, "from_the_gas": {"about": "Of an ideal gas that is trapped at every collision, and then either leaves or takes this step, on 15 sites a nm². It assumes a free way to where the path begins, which may be a ready hole in the layer, so the real chance may be orders of magnitude lower.", "collisions_per_site_and_s_at_10_Pa": [8400.0, 7600.0, 7000.0], "log10_chance_per_collision_if_the_way_in_is_free": {"rev-vdW-DF2": [-5.8, -5.8, -5.7], "r²SCAN+rVV10": [-3.9, -4.3, -4.5], "optB88-vdW": [-4.9, -5.0, -5.1], "RPBE": [-23.8, -20.6, -18.4], "range": [19.9, 16.3, 13.9], "range_without_RPBE": [1.9, 1.5, 1.2]}}}, "in_rev-vdW-DF2": {"apart": {"Al(CH3)2Cl*": "Al to 2 Al and 1 Ta; C to 1 Al; Cl to 1 Al", "CH3*": "C to 1 Al"}, "along_the_path": {"before": {"eV_against_the_top_on_the_structures_mesh": -0.43, "parting_Al1–C2_Å": 1.99, "bonded": "Al to 3 Al and 1 Ta; C to 1 Al; Cl to 1 Al"}, "top": {"eV_against_the_top_on_the_structures_mesh": 0.0, "parting_Al1–C2_Å": 2.54, "bonded": "Al to 3 Al and 1 Ta; C to 1 Al; Cl to 1 Al"}, "after": {"eV_against_the_top_on_the_structures_mesh": -0.09, "parting_Al1–C2_Å": 3.19, "bonded": "Al to 2 Al and 1 Ta; C to 1 Al; Cl to 1 Al"}}, "at_the_top": {"bonds_to_the_slab_Å": {"Al1–Al(s)": [2.69, 2.86, 2.98], "Al1–Ta(s)": [2.7], "C2–Al(s)": [2.11], "Cl10–Al(s)": [2.56]}, "own_bonds_Å": {"Al1–C2": 2.54, "Al1–C6": 2.01, "Al1–Cl10": 2.33}, "bader_charge_e": -1.0, "bader_charges_e": {"Al1": 1.39, "C2": -0.71, "C6": -0.69, "Cl10": -0.86}, "work_function_eV": {"the_layer_alone": 3.1, "with_it": 3.51}, "wavenumbers_cm-1": "82i 65 93 119 137 160 168 197 214 236 271 336 385 557 576 595 623 671 1165 1207 1354 1388 1392 1407 2801 2911 2942 2988 3015 3018", "to_the_nearest_spectators_Å": ["H9–H(l) 2.06", "H7–H(l) 2.25", "Cl10–H(l) 2.99"], "structure_Å": "Al1 0.00 0.00 1.30; C2 2.00 1.32 2.14; H3 1.72 0.34 2.60; H4 3.10 1.28 2.24; H5 1.63 2.09 2.83; C6 -1.05 1.12 2.60; H7 -1.10 2.21 2.48; H8 -0.60 0.92 3.60; H9 -2.08 0.73 2.63; Cl10 -0.59 -1.97 2.40; Ta(s) 0.41 -0.28 -1.35; Al(s) -1.00 1.96 -0.25; Al(s) 1.84 1.83 0.10; Al(s) -0.98 -2.45 -0.08; H(l) -4.12 0.57 2.87; H(l) 0.35 3.68 1.58; H(l) 2.31 -2.70 2.21"}}, "notes": ["On the clean face, the Al–C distance is already 2.66 Å in the minimum before the saddle, which is past what counts as a bond.", "In RPBE the reactant lies above the free molecule at this structure, so barriers and rates from that state mean little there."], "run_times": ["a search for a fragment's layers with the learned potential PET-MAD (174 atoms): 5,022 s on 16 vCPUs (AMD EPYC).", "anneals by molecular dynamics, and relaxations with a learned potential, and not DFT (129 atoms): 74 s on one shared H100.", "relaxations with a learned potential, and not DFT (129 atoms): 1 s on one shared H100.", "rev-vdW-DF2 relaxation of a slab in our DFT code, 5 runs (129 atoms): 98 to 202 s each on 16 vCPUs (AMD EPYC).", "rev-vdW-DF2 single point on a slab in our DFT code, with a search for lower electronic states, 3 runs (129 to 139 atoms): 54 to 320 s each on 16 vCPUs (AMD EPYC, Intel Xeon).", "a search for a fragment's poses with the learned potential PET-MAD (94 atoms): 876 s on 16 vCPUs (AMD EPYC).", "a search for a step's saddles with the learned potential PET-MAD, 3 runs (94 to 139 atoms): 531 to 4,048 s each on 16 vCPUs (AMD EPYC, Intel Xeon).", "a search for a fragment's poses among spectators with the learned potential PET-MAD (139 atoms): 1,546 s on 16 vCPUs (Intel Xeon).", "rev-vdW-DF2 search for a saddle and its ends in our DFT code, with the learned potential PET-MAD choosing the steps (139 atoms): 942 s on 16 vCPUs (AMD EPYC).", "r²SCAN+rVV10 single point on a slab in our DFT code, with a search for lower electronic states, 2 runs (129 to 139 atoms): 191 to 218 s each on 16 vCPUs (AMD EPYC).", "optB88-vdW single point on a slab in our DFT code, with a search for lower electronic states, 2 runs (129 to 139 atoms): 62 to 74 s each on 16 vCPUs (AMD EPYC).", "RPBE single point on a slab in our DFT code, with a search for lower electronic states, 2 runs (129 to 139 atoms): 56 to 70 s each on 16 vCPUs (AMD EPYC).", "rev-vdW-DF2 force constants of an adsorbate by finite differences in our DFT code, 2 runs (139 atoms): 550 to 719 s each on 16 vCPUs (AMD EPYC)."]}